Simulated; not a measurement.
{"material": "Ti(0001) on TiAl-ended Ti₃AlC(001) (antiperovskite structure)", "family": "metal films on conducting carbides and nitrides", "design": {"metal": "Ti(0001)", "substrate": "Ti3AlC(001):TiAl"}, "interface": "Ti(0001) on TiAl-ended Ti₃AlC(001) (antiperovskite structure)", "metal_structure": "hcp", "model": "A clean film on a clean face, at 0 K. It is strained to a common cell with at least six of its atoms to a layer, and never to a smaller one or a multiple of that, even where the two lattices match, so it usually meets the face at many different sites. The work of adhesion is the work to part them, or twice the metal's surface energy if that is less. The contact angle follows from it by the Young–Dupré equation.", "method": "r²SCAN+rVV10 with PAW at 450 eV, in the DFT code. The learned potential PET-MAD searched for the face's reconstruction and the film's placing, and DFT relaxed the lowest that it found, with the ceramic's lower half held and the film's outer layers rigid. There is no dipole correction. Each material's crystal and surface energy, and an insulator's band edges, were calculated once beforehand, and aren't among this design's timed runs.", "check_against_measurements": {"summary": "The work of adhesion was compared with published wetting, mostly read at second hand (Samsonov 1980, Xiao 1996, Nicholas 1998, Frage 2002, and others). Nearly all is of liquid drops, whose works were divided by 0.78, the median ratio of the liquids' measured tensions to the calculated surface energies. Only six pairs on these crystals were scored, too few for a verdict. Changes between Ag, Cu, Co and Ni on TiN were 0.89 J/m² off, against 1.68 for predicting none. The one change of substrate was 2.7 J/m² off, against a single doubtful angle for Co on ZrN, so the least change is supported only for a change of metal. On TiN and TiC, Ag, Cu, Co and Sn came out 0.5 to 1.2 J/m² too high. Pairs that reacted in the laboratory or were disputed were left out, though some are allowed here, such as Co on TiC. The angle was not scored, and the height is unchecked. Those six are all on the rock salt structure. Two that were found later, Cu on Mo₂C and Ag on Ti₂SnC, were missed by 0.1 and 0.2 J/m². The second was calculated to wet fully, so its value is just twice silver's surface energy. The other structures are unchecked, as are films of Sb, Bi and compounds.", "properties": {"work of adhesion": {"bar": "missed, with an error in a change of 1.30 J/m² where at most 0.45 was allowed, on 4 independent changes where 8 were needed", "least_change_taken_as_resolved": "1.5 J/m²"}}}, "warnings": ["This face's ending names its highest atoms, or an ionic crystal's highest cation, which needn't make up its whole outer plane."], "work_of_adhesion_J_per_m2": 3.43, "work_to_part_J_per_m2": 3.43, "work_to_part_before_sides_relax_J_per_m2": 3.97, "work_to_part_by_PET_MAD_J_per_m2": 3.35, "given_back_as_sides_relax_J_per_m2": {"film": 0.45, "ceramic": 0.09}, "contact_angle_degrees": 65, "metal_surface_energy_J_per_m2": 2.4, "ceramic_surface_energy_mean_of_both_faces_J_per_m2": 2.25, "first_layer_above_highest_ceramic_atom_angstrom": 2.07, "first_layer_to_nearest_ceramic_atom": {"Ti–Ti": {"least_angstrom": 2.57, "mean_angstrom": 2.82, "film_atoms": 16, "film_atoms_near_the_least": 11, "near_means_within_angstrom": 0.35}, "Ti–Al": {"least_angstrom": 2.69, "mean_angstrom": 2.87, "film_atoms": 16, "film_atoms_near_the_least": 15, "near_means_within_angstrom": 0.35}, "Ti–C": {"least_angstrom": 4.34, "mean_angstrom": 4.64, "film_atoms": 16, "film_atoms_near_the_least": 10, "near_means_within_angstrom": 0.35}}, "in_the_top_angstrom_of_a_cell_of_the_bare_face": "1 Ti and 1 Al", "area_angstrom2": 121.2, "film_principal_strains": [0.0151, 0.0047], "angle_as_laid_between_film_shortest_in_plane_bond_and_face_shortest_repeat_degrees": 15.3, "k_mesh": [4, 2, 1], "crystals": ["Ti₃AlC is indexed in Pm-3m, with a = 4.160 Å, as DFT relaxed it. It started from the Materials Project's entry mp-3271, which PET-MAD relaxed first."], "structure_relaxed_by_PET_MAD": {"cell_angstrom": [[4.16, 4.16, 0.0], [-16.642, 12.481, 0.0], [0.0, 0.0, 26.62]], "elements": ["Ti", "Ti", "Ti", "Ti", "Ti", "Ti", "Ti", "Al", "Al", "Al", "Al", "Al", "Al", "Al", "Ti", "Ti", "Ti", "Ti", "Ti", "Ti", "Ti", "Ti", "Ti", "Ti", "Ti", "Ti", "Ti", "Ti", "C", "C", "C", "C", "C", "C", "C", "Ti", "Ti", "Ti", "Ti", "Ti", "Ti", "Ti", "Al", "Al", "Al", "Al", "Al", "Al", "Al", "Ti", "Ti", "Ti", "Ti", "Ti", "Ti", "Ti", "Ti", "Ti", "Ti", "Ti", "Ti", "Ti", "Ti", "C", "C", "C", "C", "C", "C", "C", "Ti", "Ti", "Ti", "Ti", "Ti", "Ti", "Ti", "Ti", "Ti", "Ti", "Ti", "Ti", "Ti", "Ti", "Ti", "Ti", "Ti", "Ti", "Ti", "Ti", "Ti", "Ti", "Ti", "Ti", "Ti", "Ti", "Ti", "Ti", "Ti", "Ti", "Ti", "Ti", "Ti", "Ti", "Ti", "Ti", "Ti", "Ti", "Ti", "Ti", "Ti", "Ti", "Ti", "Ti", "Ti", "Ti", "Ti", "Ti", "Ti", "Ti", "Ti", "Ti", "Ti", "Ti", "Ti", "Ti", "Ti", "Ti", "Ti", "Ti", "Ti", "Ti", "Ti", "Ti"], "positions_angstrom": [[-10.225, 10.362, 11.901], [-6.188, 6.226, 11.908], [-6.202, 10.256, 11.899], [-2.18, 2.156, 11.901], [-2.113, 6.263, 11.908], [-10.426, 14.496, 12.078], [2.012, 2.241, 11.898], [-12.538, 12.422, 11.874], [-8.293, 8.202, 11.869], [-8.175, 12.449, 11.839], [-4.19, 4.19, 11.903], [-4.124, 8.308, 11.912], [4.122, 4.307, 11.844], [-0.099, 4.215, 11.874], [-10.377, 12.476, 9.869], [-6.178, 8.297, 9.81], [-10.396, 8.295, 9.799], [-2.056, 4.178, 9.802], [-2.127, 8.317, 9.814], [-14.55, 12.491, 9.872], [2.026, 4.185, 9.824], [-12.472, 10.398, 9.862], [-8.307, 6.251, 9.805], [-8.3, 10.341, 9.816], [-0.02, 6.304, 9.813], [-4.164, 6.19, 9.808], [-12.486, 14.584, 9.871], [-0.023, 2.08, 9.797], [-10.384, 10.388, 9.822], [-6.234, 6.227, 9.818], [-6.222, 10.372, 9.815], [-2.106, 2.103, 9.815], [-2.093, 6.249, 9.818], [-10.403, 14.56, 9.906], [2.068, 2.099, 9.818], [-10.401, 10.401, 7.746], [-6.241, 6.241, 7.746], [-6.241, 10.401, 7.746], [-2.08, 2.08, 7.746], [-2.08, 6.241, 7.746], [-10.401, 14.561, 7.746], [2.08, 2.08, 7.746], [-12.481, 12.481, 7.746], [-8.321, 8.321, 7.746], [-8.321, 12.481, 7.746], [-4.16, 4.16, 7.746], [-4.16, 8.321, 7.746], [0.0, 0.0, 7.746], [0.0, 4.16, 7.746], [-10.401, 12.481, 5.813], [-6.241, 8.321, 5.813], [-10.401, 8.321, 5.813], [-2.08, 4.16, 5.813], [-2.08, 8.321, 5.813], [-14.561, 12.481, 5.813], [2.08, 4.16, 5.813], [-12.481, 10.401, 5.815], [-8.321, 6.241, 5.815], [-8.321, 10.401, 5.815], [-0.0, 6.241, 5.815], [-4.16, 6.241, 5.815], [-12.481, 14.561, 5.815], [-0.0, 2.08, 5.815], [-10.401, 10.401, 5.5], [-6.24, 6.241, 5.5], [-6.24, 10.401, 5.5], [-2.08, 2.08, 5.5], [-2.08, 6.241, 5.5], [-10.401, 14.562, 5.5], [2.08, 2.08, 5.5], [-0.464, 1.983, 14.048], [1.462, 4.21, 14.105], [-1.842, 4.526, 14.087], [-4.401, 5.904, 14.109], [0.123, 6.669, 14.099], [-2.358, 8.089, 14.09], [-5.798, 8.415, 14.112], [-8.268, 9.711, 14.131], [-11.876, 10.174, 13.982], [-3.849, 10.535, 14.048], [-6.278, 12.0, 14.031], [-9.511, 12.166, 14.175], [-12.051, 12.83, 14.472], [-14.723, 13.038, 13.931], [-10.181, 14.768, 14.768], [-12.782, 15.397, 14.119], [0.796, 2.53, 16.418], [2.834, 4.593, 16.433], [-0.148, 5.193, 16.388], [-2.856, 6.141, 16.35], [-2.228, 3.112, 16.376], [-0.788, 8.22, 16.365], [-3.886, 8.858, 16.345], [-6.621, 9.841, 16.376], [-9.677, 10.39, 16.381], [-5.975, 6.756, 16.342], [-8.7, 7.736, 16.341], [-7.605, 12.554, 16.347], [-10.349, 13.188, 16.696], [-13.106, 14.212, 16.53], [-12.389, 11.24, 16.612], [-11.123, 16.385, 16.556], [-1.045, 2.009, 18.807], [1.035, 4.089, 18.807], [-1.825, 4.869, 18.807], [-4.685, 5.649, 18.807], [0.255, 6.949, 18.807], [-2.605, 7.73, 18.807], [-5.465, 8.51, 18.807], [-8.326, 9.29, 18.807], [-11.186, 10.07, 18.807], [-3.385, 10.59, 18.807], [-6.245, 11.37, 18.807], [-9.106, 12.15, 18.807], [-11.966, 12.93, 18.807], [-14.826, 13.71, 18.807], [-9.886, 15.01, 18.807], [-12.746, 15.79, 18.807], [0.602, 2.442, 21.12], [2.682, 4.522, 21.12], [-0.178, 5.303, 21.12], [-3.038, 6.083, 21.12], [-2.258, 3.222, 21.12], [-0.958, 8.163, 21.12], [-3.818, 8.943, 21.12], [-6.679, 9.723, 21.12], [-9.539, 10.503, 21.12], [-5.899, 6.863, 21.12], [-8.759, 7.643, 21.12], [-7.459, 12.583, 21.12], [-10.319, 13.363, 21.12], [-13.179, 14.143, 21.12], [-12.399, 11.283, 21.12], [-11.099, 16.224, 21.12]]}, "structure_relaxed_by_DFT": {"cell_angstrom": [[4.16, 4.16, 0.0], [-16.642, 12.481, 0.0], [0.0, 0.0, 26.62]], "elements": ["Ti", "Ti", "Ti", "Ti", "Ti", "Ti", "Ti", "Al", "Al", "Al", "Al", "Al", "Al", "Al", "Ti", "Ti", "Ti", "Ti", "Ti", "Ti", "Ti", "Ti", "Ti", "Ti", "Ti", "Ti", "Ti", "Ti", "C", "C", "C", "C", "C", "C", "C", "Ti", "Ti", "Ti", "Ti", "Ti", "Ti", "Ti", "Al", "Al", "Al", "Al", "Al", "Al", "Al", "Ti", "Ti", "Ti", "Ti", "Ti", "Ti", "Ti", "Ti", "Ti", "Ti", "Ti", "Ti", "Ti", "Ti", "C", "C", "C", "C", "C", "C", "C", "Ti", "Ti", "Ti", "Ti", "Ti", "Ti", "Ti", "Ti", "Ti", "Ti", "Ti", "Ti", "Ti", "Ti", "Ti", "Ti", "Ti", "Ti", "Ti", "Ti", "Ti", "Ti", "Ti", "Ti", "Ti", "Ti", "Ti", "Ti", "Ti", "Ti", "Ti", "Ti", "Ti", "Ti", "Ti", "Ti", "Ti", "Ti", "Ti", "Ti", "Ti", "Ti", "Ti", "Ti", "Ti", "Ti", "Ti", "Ti", "Ti", "Ti", "Ti", "Ti", "Ti", "Ti", "Ti", "Ti", "Ti", "Ti", "Ti", "Ti", "Ti", "Ti", "Ti", "Ti"], "positions_angstrom": [[-10.209, 10.444, 11.924], [-6.197, 6.21, 11.941], [-6.28, 10.218, 11.93], [-2.203, 2.097, 11.932], [-2.1, 6.255, 11.945], [-10.425, 14.536, 12.028], [2.093, 2.26, 11.921], [-12.539, 12.417, 11.821], [-8.335, 8.183, 11.855], [-8.152, 12.511, 11.813], [-4.177, 4.188, 11.885], [-4.144, 8.296, 11.886], [4.184, 4.328, 11.791], [-0.113, 4.173, 11.846], [-10.359, 12.49, 9.861], [-6.193, 8.296, 9.81], [-10.404, 8.295, 9.793], [-2.058, 4.172, 9.799], [-2.129, 8.312, 9.822], [-14.538, 12.501, 9.832], [2.02, 4.184, 9.806], [-12.46, 10.422, 9.827], [-8.31, 6.244, 9.815], [-8.302, 10.342, 9.811], [-0.015, 6.301, 9.816], [-4.163, 6.188, 9.812], [-12.472, 14.607, 9.855], [-0.016, 2.083, 9.78], [-10.378, 10.394, 9.832], [-6.237, 6.222, 9.836], [-6.224, 10.373, 9.836], [-2.099, 2.099, 9.836], [-2.09, 6.244, 9.838], [-10.392, 14.574, 9.88], [2.08, 2.102, 9.828], [-10.401, 10.401, 7.746], [-6.241, 6.241, 7.746], [-6.241, 10.401, 7.746], [-2.08, 2.08, 7.746], [-2.08, 6.241, 7.746], [-10.401, 14.561, 7.746], [2.08, 2.08, 7.746], [-12.481, 12.481, 7.746], [-8.321, 8.321, 7.746], [-8.321, 12.481, 7.746], [-4.16, 4.16, 7.746], [-4.16, 8.321, 7.746], [0.0, 0.0, 7.746], [0.0, 4.16, 7.746], [-10.401, 12.481, 5.813], [-6.241, 8.321, 5.813], [-10.401, 8.321, 5.813], [-2.08, 4.16, 5.813], [-2.08, 8.321, 5.813], [-14.561, 12.481, 5.813], [2.08, 4.16, 5.813], [-12.481, 10.401, 5.815], [-8.321, 6.241, 5.815], [-8.321, 10.401, 5.815], [-0.0, 6.241, 5.815], [-4.16, 6.241, 5.815], [-12.481, 14.561, 5.815], [-0.0, 2.08, 5.815], [-10.401, 10.401, 5.5], [-6.24, 6.241, 5.5], [-6.24, 10.401, 5.5], [-2.08, 2.08, 5.5], [-2.08, 6.241, 5.5], [-10.401, 14.562, 5.5], [2.08, 2.08, 5.5], [-0.466, 1.94, 13.981], [1.421, 4.155, 14.127], [-1.923, 4.437, 14.021], [-4.344, 6.03, 14.022], [0.067, 6.566, 14.047], [-2.274, 8.166, 13.999], [-5.939, 8.363, 14.037], [-8.376, 9.715, 14.127], [-11.674, 10.192, 14.032], [-3.927, 10.426, 13.967], [-6.293, 11.913, 13.983], [-9.494, 12.218, 14.164], [-12.011, 12.935, 14.407], [-14.703, 13.127, 13.91], [-10.059, 14.843, 14.602], [-12.754, 15.513, 14.136], [0.758, 2.458, 16.374], [2.814, 4.544, 16.389], [-0.181, 5.121, 16.313], [-2.825, 6.134, 16.228], [-2.256, 3.049, 16.29], [-0.758, 8.223, 16.239], [-3.913, 8.805, 16.216], [-6.645, 9.835, 16.263], [-9.63, 10.462, 16.367], [-6.01, 6.713, 16.209], [-8.722, 7.711, 16.245], [-7.567, 12.596, 16.305], [-10.327, 13.233, 16.595], [-13.18, 14.148, 16.464], [-12.376, 11.255, 16.511], [-11.15, 16.268, 16.476], [-1.057, 2.004, 18.7], [1.023, 4.084, 18.7], [-1.837, 4.864, 18.7], [-4.697, 5.644, 18.7], [0.243, 6.944, 18.7], [-2.617, 7.724, 18.7], [-5.478, 8.504, 18.7], [-8.338, 9.284, 18.7], [-11.198, 10.065, 18.7], [-3.397, 10.585, 18.7], [-6.258, 11.365, 18.7], [-9.118, 12.145, 18.7], [-11.978, 12.925, 18.7], [-14.838, 13.705, 18.7], [-9.898, 15.005, 18.7], [-12.758, 15.785, 18.7], [0.59, 2.437, 21.013], [2.67, 4.517, 21.013], [-0.19, 5.298, 21.013], [-3.051, 6.078, 21.013], [-2.27, 3.217, 21.013], [-0.97, 8.158, 21.013], [-3.831, 8.938, 21.013], [-6.691, 9.718, 21.013], [-9.551, 10.498, 21.013], [-5.911, 6.858, 21.013], [-8.771, 7.638, 21.013], [-7.471, 12.578, 21.013], [-10.331, 13.358, 21.013], [-13.192, 14.138, 21.013], [-12.412, 11.278, 21.013], [-11.111, 16.218, 21.013]]}, "run_times": ["search of a film's placings with PET-MAD (134 atoms): 86 s on 16 vCPUs (AMD EPYC).", "r²SCAN+rVV10 relaxation of a slab, 5 runs (64 to 134 atoms): 46 to 1,297 s each on 16 vCPUs (AMD EPYC, Intel Xeon)."]}